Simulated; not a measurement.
{"formula": "In3Cr2Br9", "space_group": "P3m1", "property": "orbital make-up of the electronic states", "method": {"name": "r²SCAN+U+rVV10 (U = 1 eV on Cr), with Löwdin's projections of the states", "program": "our DFT code", "known_error": "In our tests on eleven compounds of Cr to Ni, VASP's U, which acts on other orbitals than our DFT code's, gave the d states 1 to 9 points more of the valence edge, in one made the lowest empty state another band's, and moved the d states' centre up by up to 0.4 eV and the anion's p down by up to 0.6 in the five where those were compared, while another choice of orbitals often changes a share by 10 to 60% of itself."}, "notes": ["Our DFT code projects the states on free atoms' orbitals, made orthogonal by Löwdin's method, and our own script averages over energy, so counts and shares are approximate.", "A shell's centre is the mean energy of the middle 80% of its filled states, over all its element's atoms, and its marks are the means around their 10% and 90% points. Its count includes its share of the bonds, so a formally empty shell has one too.", "Energies are from the valence-band top, and states are counted down to −17 eV. A shell may have gaps between its marks, so its centre is a mean and needn't be a level. Weight in a distant band can pull a mark far out, and the centre too.", "The U lowers the filled states of the shell that it acts on and raises the empty ones, so these figures depend on its size.", "The shares of the highest filled and the lowest empty state are means over any states that are degenerate with them. Those within 0.3 eV can differ, since a flatter band nearby can outweigh that state.", "The rest of the states lies in shells that aren't named, such as most elements' outer s, or in no orbital, as between the atoms. Most metals' empty p shells aren't projected on, so their neighbours' counts and shares take in part of that weight.", "These states are calculated without spin–orbit coupling, which would split Br 4p and In 5p.", "The remaining notes are on the crystal's structure and ground state.", "In our tests on five chlorides and bromides, the gap in r²SCAN with a U was up to 1.5 eV too narrow.", "r²SCAN+U+rVV10 can choose the wrong magnetic order, or give one to a crystal that really has none."], "caution": "The crystal's structure or ground state is in some doubt; see the notes after the results.", "structure": {"cell": {"a": 7.222, "c": 18.107}, "sites": [["In", "1a", 0, 0, 0], ["In", "1a", 0, 0, 0.3906], ["In", "1b", "1/3", "2/3", 0.4995], ["In", "1b", "1/3", "2/3", 0.8908], ["In", "1c", "2/3", "1/3", 0.1742], ["In", "1c", "2/3", "1/3", 0.6741], ["Cr", "1a", 0, 0, 0.6109], ["Cr", "1a", 0, 0, 0.7892], ["Cr", "1b", "1/3", "2/3", 0.1116], ["Cr", "1b", "1/3", "2/3", 0.2881], ["Br", "3d", 0.1591, 0.8409, 0.6993], ["Br", "3d", 0.1735, 0.8265, 0.1991], ["Br", "3d", 0.496, 0.504, 0.035], ["Br", "3d", 0.4958, 0.5042, 0.3639], ["Br", "3d", 0.8371, 0.1629, 0.5347], ["Br", "3d", 0.8373, 0.1627, 0.8645]], "relaxed_in": "r²SCAN+U+rVV10 (U = 1 eV on Cr)", "starting_structure": "a guess, made by putting other elements into another crystal's structure, and relaxing or resizing it with learned potentials"}, "values": {"filled_shells": {"In 5s": {"electrons_per_atom": 1.9, "centre_eV": -2.14, "lower_mark_eV": -4.5, "upper_mark_eV": -0.2}, "In 5p": {"electrons_per_atom": 0.8, "centre_eV": null, "lower_mark_eV": null, "upper_mark_eV": -0.8}, "Cr 3d": {"electrons_per_atom": 4.6, "centre_eV": -2.72, "lower_mark_eV": -4.9, "upper_mark_eV": -1.2}, "Br 4p": {"electrons_per_atom": 5.3, "centre_eV": -2.37, "lower_mark_eV": -4.3, "upper_mark_eV": -0.8}}, "shares_within_0.3_eV_of_the_valence_band_top_percent": {"Br 4p": 48, "In 5s": 42, "Cr 3d": 5, "In 5p": 4, "the rest": 1}, "shares_within_0.3_eV_of_the_conduction_band_bottom_percent": {"Cr 3d": 59, "Br 4p": 35, "In 5p": 1, "the rest": 5}, "shares_of_the_highest_filled_state_percent": {"Br 4p": 50, "In 5s": 42, "Cr 3d": 4, "In 5p": 4, "the rest": 1}, "shares_of_the_lowest_empty_state_percent": {"Cr 3d": 61, "Br 4p": 31, "In 5p": 2, "In 5s": 1, "the rest": 6}, "other_spins_edge_below_the_valence_band_top_eV": 0.09, "other_spins_edge_above_the_conduction_band_bottom_eV": 0.08, "top_and_bottom_have_opposite_spins": false}, "ground_state": {"method": "r²SCAN+U+rVV10", "program": "our DFT code", "energy_above_hull_meV_per_atom": 37, "magnetic_order": "ferrimagnetic", "kind_of_order_is_decided_in_this_method": false}, "notes_on_the_results": {"notes": ["Part of In 5p lies far down, among the s bands, which pull its lower mark down to −14.7 eV, and can pull its centre too, which comes out at −4.26 eV, so neither is given as a value.", "The remaining notes are on the crystal's structure and ground state.", "The crystal's structure is within 0.1 Å of space group P6_3mc.", "The crystal's relaxation began in space group P6_3/m with 28 atoms in the primitive cell, and didn't keep that symmetry.", "The magnetic order is undecided, since the lowest states are too close to rank with confidence."]}, "run_times": {"this_property": ["Our DFT code, r²SCAN+U+rVV10 single point with density of states (28 atoms, 48 k-points, 243-point k-mesh for the density of states, spin-polarised): 2.3 min on 16 vCPUs (AMD EPYC)."]}}